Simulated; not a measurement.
{"formula": "Ba2Pd3AuSn4", "space_group": "P-4m2", "property": "optical response and colour of a metal", "method": {"name": "r²SCAN", "program": "dft", "known_error": "In our tests on 21 metals, its reflectance near 633 nm missed the measured one by 4 percentage points in the median, but by 19 to 28 in copper, TiN and AuAl₂, and in an earlier test by 38 in VN."}, "notes": ["The spectrum is that of independent particles, without local fields or spin–orbit coupling. The free electrons' damping isn't calculated, but taken as 0.1 eV. The transitions between bands are smeared by 0.1 eV, and their lifetimes, which would smooth peaks and dips, are left out.", "A reflectance is a flat surface's at normal incidence, and the colour is that of its mirror reflection in daylight. They and ε are means over polarisations. The film is free-standing and has that mean ε, and the sunlight is AM1.5G. The sphere is far smaller than the wavelength, and a value for a range is a mean over photon energy.", "The lowest plasmon is taken as the first energy at which ε₁ rises through zero with an ε₂ under 2, or under 5 if that zero is sharp. The strongest peak of energy loss can lie far higher. Over 8 eV ε₁ often grazes zero, so the plasmon can be many eV wide, and another zero could have counted. Its energy hasn't been tested against measurement."], "values": {"unscreened_plasma_energy_of_free_electrons_eV": 4.3, "least_unscreened_plasma_energy_over_polarisations_eV": 2.82, "polarisation_of_plasmon_and_onset": "across c", "lowest_plasmon_eV": 11.24, "interband_onset_eV": null, "reflectance_percent": {"450 nm": 39, "550 nm": 62, "633 nm": 66, "650 nm": 66}, "permittivity_at_633_nm": {"ε1": -9.5, "ε2": 12}, "interband_ε2": {"0.5 eV": 72, "0.75 eV": 39, "1 eV": 31, "1.25 eV": 24, "1.5 eV": 20, "2 eV": 11, "3 eV": 5.2, "5 eV": 6.4}, "plasmonic_quality_−ε1/ε2_at_633_nm": 0.79, "colour_CIELAB": {"L*": 82, "a*": -4, "b*": 20, "C*": 20}, "sunlight_absorbed_by_an_opaque_piece_percent": 37, "daylight_through_a_10_nm_film_percent": 41, "width_of_hyperbolic_range_eV": 0.0, "absorption_of_a_small_sphere_in_water_um2_per_um3": {"400 to 700 nm": 33, "700 to 1350 nm": 5.6}, "mean_interband_ε2_from_800_to_2500_nm": 33}, "structure": {"cell": {"a": 4.776, "c": 10.905}, "sites": [["Ba", "2g", 0, 0.5, 0.247], ["Pd", "1a", 0, 0, 0], ["Pd", "2g", 0, 0.5, 0.6236], ["Au", "1b", 0.5, 0.5, 0], ["Sn", "1c", 0.5, 0.5, 0.5], ["Sn", "1d", 0, 0, 0.5], ["Sn", "2g", 0, 0.5, 0.8747]], "relaxed_in": "r²SCAN", "starting_structure": "a calculated one from the Alexandria database"}, "ground_state": {"method": "r²SCAN", "program": "dft", "energy_above_hull_meV_per_atom": 7, "magnetic_order": "none"}, "notes_on_the_results": {"notes": ["The free electrons' plasma energy is 4.30 eV (4.9 across c and 2.8 along c). The plasmon is given for light polarised across c, where the crystal conducts best. That polarisation's ε₁ first rises through zero at 3.27 eV, but with an ε₂ of 5.4 that is too damped to count as a plasmon. The lowest zero that is sharp, or has little loss, is the plasmon at 11.24 eV. By axis, the lowest plasmons are: none under 8 eV (a zero at 3.27 eV is too damped) across c and 2.71 eV along c.", "Up to 8 eV, the mean ε₂ of the transitions between bands has a local peak of 7.4 at 4.3 eV. For light polarised across c, the ε₂ of the transitions between bands is already over 1 at 0.3 eV, the lowest energy that is looked at, so no onset is given. A clear window, in which it stays under 1 just above the plasmon, is looked for only where the plasmon lies under 5 eV.", "At 633 nm, depending on the polarisation, it reflects 64% across c and 69% along c, a contrast of 4 points by the unrounded values.", "Between 0.5 and 5 eV, a small sphere of it in water absorbs with its most prominent peak at 2.54 eV, where its cross-section for each volume is 47 μm² per μm³ and ε is −2.2 + 3.3i for the polarisation that absorbs most. By 5 eV that cross-section has risen further, to 62. The sphere's plasmon needs ε₁ near −3.5 and a small ε₂.", "From 2.71 eV to 3.26 eV, ε₁ is negative for one polarisation and positive for another, and that is the widest of several such stretches. But to count as hyperbolic it has to be larger in size than ε₂ in both, and no such range is 0.05 eV wide. Within that stretch it comes nearest at 2.86 eV, where ε is −2.3 + 6.1i across c and 1.5 + 3.8i along c."]}, "run_times": {"this_property": ["r²SCAN single point with independent-particle optics (10 atoms, 256 k-points, 128-point k-mesh for the optics, 173 bands, k·p interpolation between the k-points): 2.6 min on 4 vCPUs (AMD EPYC)."]}}